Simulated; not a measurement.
{"title": "A matched pair for the selective deposition of Ru: Ru(tmm)(CO)₃, with SiMe₃(NMe₂) as the inhibitor, on H-covered Ru and on SiO₂", "precursor": "Ru(tmm)(CO)₃ [tricarbonyl(trimethylenemethane)ruthenium]", "inhibitor": "SiMe₃(NMe₂) [(dimethylamino)trimethylsilane]", "co-reactant": "H₂ [hydrogen]", "series": ["Selective deposition: Ru(tmm)(CO)₃ [tricarbonyl(trimethylenemethane)ruthenium], after SiMe₃(NMe₂) [(dimethylamino)trimethylsilane], on two surfaces. The first is each member in turn, and the second is amorphous SiO₂ with 4.1 OH per nm²"], "method": "Plane-wave PAW DFT, on periodic slabs. Learned potentials quenched any glass and proposed the poses and paths, and r²SCAN+rVV10 refined the lowest, so it gives the structures, bond lengths and charges. The other functionals' energies are single points on those structures, with hybrids only where the slab has a gap. A lower pose or path may exist, and only a few sorts of first reaction were searched. On a layer those were up to three sorts at what is left of the surface, and one attack on the inhibitor.", "known_errors": "Such calculations failed our test of whether they predict a measured selectivity. A kinetic rule, which we fixed beforehand, turned their energies into a call of growth on one surface, on the other, or with no selectivity. It was right for 22 of 50 published cases (44%), where always saying “no selectivity” is right for 25. Of the 25 selective cases it got 6 and had 3 backwards, and it called 9 of the other 25 selective. Where all the functionals agreed it was right for 19 of 38. On 24 further cases it got 11, as does that same guess. This tests the slabs, the energies and that rule together, and says nothing of any one energy's accuracy. The simpler comparisons of rates that are given here weren't tested themselves, and neither they nor the methods' agreement should be read as a forecast of whether or where a film grows. Each surface is one small, ideal patch, which is taken to stay as it is. A rate is that of the most reactive site that was found, however scarce, so a face with few such sites can seem as reactive as one with many. Steps, grain boundaries, dirt, later reactions, the precursor's decomposition in the gas and the growth of nuclei are left out, so a ratio of first steps' rates isn't a film's selectivity. This method's transition states missed our check against measurements: r²SCAN+rVV10 put 18 of 19, mostly of small molecules on silicon and metals, lower against the gas than experiments do, and was off by 0.38 eV on average (76% of their mean size, or 3.7 decades in a rate at 250 °C), and rev-vdW-DF2 by 0.30 eV (59%). A second check judged r²SCAN+rVV10's mean errors by pass marks that we fixed beforehand. Its measurements are mostly of small molecules, and its desorptions mostly of weakly bound ones, near 200 K. The 55 free-energy barriers to desorption from metals were 22% off, mostly too high, which passes, but is no better than guessing one value for all (rev-vdW-DF2 was 30% off, mostly too low, and misses). Without Au and Ag r²SCAN+rVV10's error is 32%, which would miss. The 31 on bare oxides and graphite were 18% off, which passes (rev-vdW-DF2 was 29% off, and misses). The 20 prefactors of desorption were 1.5 decades off, mostly too high, which only just passes, but is no better than guessing one value for all. The 16 free-energy barriers to a first reaction on metals were 26% off, mostly too low, which misses (rev-vdW-DF2 was 26% off, mostly too low, and misses). The 14 free-energy barriers to a layer's decomposition on metals were 51% off, mostly too high, which misses, and is no better than guessing one value for all (rev-vdW-DF2 was 50% off, and misses). The worst was four times too high, in a perfect layer that left its fragments no free site, and 3 more layers gave no value. The 10 chances that a precursor reacts at a collision were 4.2 decades off, too high in 8, which misses, and is no better than guessing one value for all (rev-vdW-DF2 was 4.0 decades off, too high in 8, and misses). About half of those references are our estimates from the dose that saturates a face, whereas the calculation is for its best site. The 12 chances that H₂ or CH₄ reacts at a collision with a metal were 1.6 decades off, too high in 12, which passes (rev-vdW-DF2 was 1.0 decades off, too high in 10, and passes). The 43 full layers' densities were 27% off, which misses. On metals the outcome was right for 42 of 43 molecules that react on heating, and 18 of 27 that leave whole, which misses. Another 5 of its slowest cases hadn't ended. No rate was checked for a precursor of Mo, Ru or Hf, on a native oxide, or for any precursor on a layer. The SiO₂ slab isn't in its lowest form. The values here count from the slab as it was prepared, unless they say otherwise.", "definitions": "Energies are electronic ones, in eV, with no zero-point term. A binding energy, a top and a reaction energy count from the surface and the molecule apart, and are negative where they lie lower. A reaction's top is its highest saddle, or what stands in for one, and its products may lie higher still. Its barrier is that top above the whole molecule's bound state, as it's given. No barrier was searched between that state and the gas or a path's start, so the desorption barrier is taken as the binding's size. A reaction's values are those of the site where its path was followed, and its product may lie lower at another. A table of the fastest reaction's rates takes each method's own fastest at each temperature. But on a layer each reaction's way in from the gas was followed too, and gives the top where it's the harder step. A layer's loss counts from the intact layer, with any co-reactant apart. It's that of one of the better-held molecules, so a weaker one may go sooner, and the last ones later. A method that has no value for it is given r²SCAN+rVV10's in the fates. Those and the uptakes are a freshly dosed layer's, before any co-reactant. A star marks what is bound to the surface, and ·H a molecule or ligand that has taken up a hydrogen.", "rates": {"about": "Rates are by transition-state theory, from each named method's energies on r²SCAN+rVV10's structures, with a value for each temperature. The spread is the range of the methods' logarithms. rev-vdW-DF2 and optB88-vdW are close kin, so their agreement shows little. Gases are ideal, with their translation, rigid rotation, symmetry number and spin. Calculated vibrations are r²SCAN+rVV10's harmonic ones, of the whole molecule and of the surface's light atoms that it engages. A small imaginary one counts as real, and any under 50 cm⁻¹ is raised to that. Estimated vibrations come from a rule of ours, which turns a gas's rigid motions into soft vibrations and is fitted to calculated ones, so their prefactors are only typical ones. On 919 calculated states, most of them outside that fit, it misses the free energy's thermal part by 12% on average (about 13-fold in a rate at 280 °C), and by far more with bulky ligands, so it's shifted to match a like calculated state where there is one. For a bulky precursor that is bonded or reacting on an insulator's layer, that shift instead comes from fits of ours to how tightly its structure is held, made on about 4,000 calculated states. With each face left out in turn, they miss those states' thermal part by 5% on average (about threefold in a rate at 250 °C). They're less sure in the most crowded states, and at a top that is no saddle. Every site is taken to cover 0.2 nm², to match the calculated one, to ignore its neighbours and to trap each molecule that strikes it while it's empty. Desorption follows from that by detailed balance. “At once” marks a constant over kT/h, about 10¹³ s⁻¹, where this theory fails and no spread is given. A reaction's rate is how fast an unreacted site is converted for good, if that were its only reaction. A product can fall back until its by-product leaves, or until a further step uses it up, which is assumed to take a second. Only the time that a site spends unreacted is counted, so a rate can exceed that step's. A layer's group that leaves as a molecule counts as lost only once it's in the gas. An H atom that splits off an arriving molecule on a metal is assumed not to return. The rate includes the wait for a molecule, so it can't exceed the collisions, and methods that all reach that limit may still differ on the barrier. Tunnelling, other conformers and a weakly bound molecule's free gliding are left out, so the spread isn't the whole error. These are single steps on an ideal face, and not rates of growth.", "celsius": [150, 250, 350], "pressures_Pa": {"precursor": 10, "inhibitor": 100, "co-reactant": 100}}, "surfaces": {"H-covered Ru": {"is": "Ru(0001), with a full layer of H in fcc hollows", "work_function_eV": {"r²SCAN+rVV10": 5.07}}, "SiO₂": {"is": "amorphous SiO₂ with 4.1 OH per nm²", "note": "This is one patch of 1.5 nm² of one glass, whose sites differ from each other and from other patches'. It has strained small rings, and hollows about 5 Å deep.", "its_form_here": "These are the values of another form of the surface, 0.02 eV below the prepared one in r²SCAN+rVV10, to which it relaxed once a molecule was taken off.", "slab's_band_edges_from_the_vacuum_eV": {"r²SCAN+rVV10": {"highest_filled": -7.92, "lowest_empty": -1.73}, "HSE06-D3(BJ)": {"highest_filled": -8.86, "lowest_empty": -1.55}}}}, "precursor_on_the_clean_surfaces": {"H-covered Ru": {"cell": "1.01 nm², 80 atoms before the gas, 3×3 k-points and 540 eV", "doubts": ["A ligand's leaving with one of the face's H wasn't among the sorts that were searched, and its top might be lower."], "whole_molecule": {"held_by": "no bond or hydrogen bond, going by distances", "shortest_distances_Å": {"its O to the face's Ru": 3.56}, "bader_charge_of_the_bound_molecule_e": -0.03, "binding_energy_eV": {"r²SCAN+rVV10": -0.53, "rev-vdW-DF2": -0.41, "optB88-vdW": -0.57, "spread": "0.16 eV (30%)"}, "vibrations": "calculated", "desorption": {"log10_prefactor_per_second_at_250_C": 16.8, "log10_rate_constant_per_second": {"r²SCAN+rVV10": [11.7, 12.7, "at once"], "rev-vdW-DF2": ["at once", "at once", "at once"], "optB88-vdW": [11.3, 12.3, 13.0]}}}, "fastest_reaction_by_r²SCAN+rVV10_at_250_C": {"equation": "Ru(tmm)(CO)₃ → Ru(tmm)(CO)₂* + CO*", "doubts": ["Some of these results are doubtful; see the notes after them."], "sort": "scission of its Ru–CO bond", "lengths_at_its_top_Å": {"Ru–C, parting": 2.09}, "bader_charge_of_the_gas's_atoms_at_its_end_e": -0.1, "reaction_energy_eV": {"r²SCAN+rVV10": -0.35, "rev-vdW-DF2": -0.09, "optB88-vdW": -0.26, "spread": "0.26 eV (74%)"}, "vibrations": "calculated", "log10_prefactor_per_second_at_250_C": 12.0, "notes_on_the_results": {"doubts": ["By r²SCAN+rVV10 at 250 °C its product mostly falls back, so its rate rests on the assumed further step, and would be higher if that is quicker, as when its parts move apart on the metal or one of them desorbs."]}}, "other_reactions": [{"equation": "Ru(tmm)(CO)₃ → Ru(CO)₃* + tmm*", "doubts": ["Some of these results are doubtful; see the notes after them."], "r²SCAN+rVV10": {"reaction_energy_eV": 0.41}, "notes_on_the_results": {"doubts": ["At 250 °C its product mostly falls back.", "Its saddle is very loose, or another motion's."]}}, {"equation": "Ru(tmm)(CO)₃ → C₇H₅O₃Ru* + H*, by C–H scission", "r²SCAN+rVV10": {"reaction_energy_eV": 1.18}}]}, "SiO₂": {"cell": "1.45 nm², 101 atoms before the gas, 1×1 k-points and 540 eV", "whole_molecule": {"held_by": "1 hydrogen bond between its O and the face's H", "shortest_distances_Å": {"its O to the face's H": 2.04}, "bader_charge_of_the_bound_molecule_e": 0.04, "binding_energy_eV": {"r²SCAN+rVV10": -0.86, "rev-vdW-DF2": -0.73, "optB88-vdW": -1.06, "HSE06-D3(BJ)": -0.93, "ωB97M-V": -0.89, "spread": "0.33 eV (38%)"}, "vibrations": "calculated", "desorption": {"log10_prefactor_per_second_at_250_C": 17.6, "log10_rate_constant_per_second": {"r²SCAN+rVV10": [8.8, 10.5, 11.6], "rev-vdW-DF2": [10.3, 11.7, 12.7], "optB88-vdW": [6.3, 8.5, 9.9], "HSE06-D3(BJ)": [7.9, 9.8, 11.0], "ωB97M-V": [8.4, 10.2, 11.4], "spread": [4.0, 3.2, 2.8]}}}, "fastest_reaction_by_r²SCAN+rVV10_at_250_C": {"equation": "O–H* + Ru(tmm)(CO)₃ → O–Ru(CO)₃(tmm·H)*", "doubts": ["Some of these results are doubtful; see the notes after them."], "sort": "addition of the face's O–H to its tmm ligand and its Ru", "lengths_at_its_top_Å": {"O–H, parting": 1.51, "H–C, forming": 1.3, "Ru–O, forming": 3.41}, "bader_charge_of_the_gas's_atoms_at_its_end_e": 0.73, "reaction_energy_eV": {"r²SCAN+rVV10": -1.23, "rev-vdW-DF2": -1.05, "optB88-vdW": -1.39, "HSE06-D3(BJ)": -1.19, "ωB97M-V": -1.33, "spread": "0.34 eV (28%)"}, "vibrations": "calculated", "log10_prefactor_per_second_at_250_C": 12.0, "notes_on_the_results": {"doubts": ["By r²SCAN+rVV10 at 250 °C its product mostly falls back, so its rate rests on the assumed further step, and would be higher if that is quicker.", "Its reaction energy is that of a lower form of the product, to which no way was calculated."]}}, "other_reactions": [{"equation": "Ru(tmm)(CO)₃ → Ru(tmm)(CO)₂* + CO", "doubts": ["Some of these results are doubtful; see the notes after them."], "r²SCAN+rVV10": {"reaction_energy_with_the_by_product_in_the_gas_eV": 0.93}, "notes_on_the_results": {"doubts": ["Its saddle is very loose, or another motion's."]}}]}}, "inhibitor_on_the_clean_surfaces": {"H-covered Ru": {"cell": "1.01 nm², 80 atoms before the gas, 3×3 k-points and 510 eV", "doubts": ["A ligand's leaving with one of the face's H wasn't among the sorts that were searched, and its top might be lower."], "whole_molecule": {"held_by": "no bond or hydrogen bond, going by distances", "shortest_distances_Å": {"its H to the face's Ru": 2.95}, "bader_charge_of_the_bound_molecule_e": 0.04, "binding_energy_eV": {"r²SCAN+rVV10": -0.71, "rev-vdW-DF2": -0.61, "optB88-vdW": -0.77, "spread": "0.16 eV (23%)"}, "vibrations": "calculated", "desorption": {"log10_prefactor_per_second_at_250_C": 16.9, "log10_rate_constant_per_second": {"r²SCAN+rVV10": [9.6, 11.0, 11.9], "rev-vdW-DF2": [10.8, 11.9, 12.7], "optB88-vdW": [8.8, 10.4, 11.4], "spread": [2.0, 1.5, 1.3]}}}, "fastest_reaction_by_r²SCAN+rVV10_at_250_C": {"equation": "SiMe₃(NMe₂) → C₅H₁₄NSi* + H*, by C–H scission", "doubts": ["Some of these results are doubtful; see the notes after them."], "sort": "scission of one of its C–H bonds", "lengths_at_its_top_Å": {"C–H, parting": 2.31}, "bader_charge_of_the_gas's_atoms_at_its_end_e": 0.4, "reaction_energy_eV": {"r²SCAN+rVV10": 0.39, "rev-vdW-DF2": 0.46, "optB88-vdW": 0.39, "spread": "0.07 eV (18%)"}, "vibrations": "calculated", "log10_prefactor_per_second_at_250_C": 12.1, "notes_on_the_results": {"doubts": ["By r²SCAN+rVV10 at 250 °C its H could return within a second, so its rate holds only if that H is carried off.", "Its saddle is very loose, or another motion's."]}}, "other_reactions": [{"equation": "SiMe₃(NMe₂) → SiMe₃* + NMe₂*", "r²SCAN+rVV10": {"reaction_energy_eV": 0.7}, "notes_on_the_results": {"doubts": ["At 250 °C its product mostly falls back."]}}]}, "SiO₂": {"cell": "1.45 nm², 101 atoms before the gas, 1×1 k-points and 540 eV", "whole_molecule": {"held_by": "1 hydrogen bond between its N and the face's H", "shortest_distances_Å": {"its N to the face's H": 1.61}, "its_most_stretched_bond": "Si–N, by 3%", "bader_charge_of_the_bound_molecule_e": 0.12, "binding_energy_eV": {"r²SCAN+rVV10": -1.08, "rev-vdW-DF2": -1.06, "optB88-vdW": -1.3, "HSE06-D3(BJ)": -1.18, "ωB97M-V": -1.06, "spread": "0.24 eV (22%)"}, "vibrations": "calculated", "desorption": {"log10_rate_constant_per_second": {"r²SCAN+rVV10": [6.5, 8.8, 10.3], "rev-vdW-DF2": [6.8, 9.0, 10.5], "optB88-vdW": [4.0, 6.7, 8.6], "HSE06-D3(BJ)": [5.4, 7.9, 9.6], "ωB97M-V": [6.9, 9.1, 10.6], "spread": [2.9, 2.4, 2.0]}}}, "fastest_reaction_by_r²SCAN+rVV10_at_250_C": {"equation": "O–H* + SiMe₃(NMe₂) → O–SiMe₃* + HNMe₂", "doubts": ["Some of these results are doubtful; see the notes after them."], "sort": "exchange of its NMe₂ with the face's O–H", "lengths_at_its_top_Å": {"O–H, parting": 2.16, "H–N, forming": 1.02, "Si–O, forming": 1.93}, "reaction_energy_with_the_by_product_in_the_gas_eV": {"r²SCAN+rVV10": -0.99, "rev-vdW-DF2": -0.92, "optB88-vdW": -1.02, "HSE06-D3(BJ)": -1.01, "ωB97M-V": -1.0, "spread": "0.10 eV (10%)"}, "desorption_barrier_of_the_by_product_eV": {"r²SCAN+rVV10": 0.51, "rev-vdW-DF2": 0.47, "optB88-vdW": 0.66, "HSE06-D3(BJ)": 0.54, "ωB97M-V": 0.54, "spread": "0.19 eV (37%)"}, "vibrations": "calculated", "log10_prefactor_per_second_at_250_C": 12.1, "notes_on_the_results": {"doubts": ["An approximate top stands in for its transition state, so its rate is rough.", "Its top is a saddle that a separate search of ours found, and wasn't converged again here."]}}}}, "inhibitor_layers": {"H-covered Ru": {"no_layer": "No layer was built, since by r²SCAN+rVV10 the whole molecule leaves within a second even at 100 °C, and no reaction that was found would leave a lasting product within an hour at 1 kPa and up to 400 °C."}, "SiO₂": {"form": "a layer of SiC₃H₉ from SiMe₃(NMe₂), held by Si–O bonds, in place of some of the face's H (SiMe₃(NMe₂) + H* → SiC₃H₉* + C₂H₇N)", "molecules_in_the_cell": 4, "molecules_per_nm2": 2.8, "height_Å": 3.1, "bonds_to_the_face": {"Si–O": {"for_each_molecule": 1.0, "mean_Å": 1.67}}, "share_of_the_face_hidden_from_above": 0.79, "widest_opening_from_above_Å": 3.2, "widest_opening_with_one_missing_Å": 5.1, "face's_protons_left_in_the_cell": {"O–H": 2}, "energy_of_adding_the_first_eV": {"r²SCAN+rVV10": -1.06, "rev-vdW-DF2": -0.97, "optB88-vdW": -1.11, "HSE06-D3(BJ)": -1.12, "ωB97M-V": -1.06, "spread": "0.15 eV (14%)"}, "loss_by_heat": {"equation": "C₃H₉OSi* + H* → C₃H₁₀OSi", "doubts": ["Some of these results are doubtful; see the notes after them."], "reaction_energy_with_the_by_product_in_the_gas_eV": {"r²SCAN+rVV10": 2.16, "rev-vdW-DF2": 1.95, "optB88-vdW": 2.21, "HSE06-D3(BJ)": 2.31, "ωB97M-V": 2.17, "spread": "0.36 eV (17%)"}, "vibrations": "calculated and estimated", "log10_rate_per_molecule_per_second": {"r²SCAN+rVV10": [-5.6, -1.4, 1.1], "rev-vdW-DF2": [-0.4, 1.9], "optB88-vdW": [-6.0, -1.5, 1.2], "HSE06-D3(BJ)": [-7.2, -2.5, 0.2], "ωB97M-V": [-5.7, -1.7, 0.8]}, "notes_on_the_results": {"doubts": ["Its top has no imaginary vibration among the atoms that were moved, so it's very flat, or needs more of the face to move.", "A path with a saddle 0.28 eV lower was passed over, for its poorer product or its other stages.", "The step C₃H₉OSi* + H* → C₃H₁₀OSi uses up a cell's 2 remaining acidic H, so by itself it can take at most 2 of its 4 molecules, and only thins the layer.", "The layer is crowded, in that its weakest molecule gains 0.4 eV less than a lone one in r²SCAN+rVV10. Any one molecule's loss can relieve that, so a fast loss may only thin the layer."]}}, "loss_by_H₂": {"equation": "C₃H₉Si* + H₂ → C₃H₁₀Si + H*", "doubts": ["Some of these results are doubtful; see the notes after them."], "reaction_energy_with_the_by_product_in_the_gas_eV": {"rev-vdW-DF2": 1.13, "optB88-vdW": 1.4, "HSE06-D3(BJ)": 1.21, "ωB97M-V": 1.29}, "vibrations": "calculated", "log10_rate_per_molecule_per_second": {"rev-vdW-DF2": [-24.9, -19.4, -15.7], "optB88-vdW": [-25.6, -20.0, -16.1], "HSE06-D3(BJ)": [-25.7, -16.2], "ωB97M-V": [-27.4, -21.4, -17.4]}, "notes_on_the_results": {"doubts": ["The layer is crowded, in that its weakest molecule gains 0.4 eV less than a lone one in r²SCAN+rVV10. Any one molecule's loss can relieve that, so a fast loss may only thin the layer."]}}}}, "precursor_on_a_full_layer": {"SiO₂": {"note": "These take the layer as given, though r²SCAN+rVV10 doesn't show it to stay at 350 °C.", "cell": "1.45 nm², with 149 atoms in the slab and its layer, 1×1 k-points and a cutoff of 540 eV", "not_searched": ["No attack on the inhibitor was searched, since none of the usual sorts suits it and this precursor."], "whole_molecule": {"held_by": "no bond or hydrogen bond, going by distances", "shortest_distances_Å": {"its O to the face's Si": 3.42}, "height_of_its_Ru_above_the_undisturbed_layer's_highest_heavy_atom_Å": 1.5, "bader_charge_of_the_bound_molecule_e": -0.02, "binding_energy_eV": {"r²SCAN+rVV10": -0.53, "rev-vdW-DF2": -0.45, "optB88-vdW": -0.72, "HSE06-D3(BJ)": -0.57, "ωB97M-V": -0.59, "spread": "0.27 eV (51%)"}, "vibrations": "estimated", "desorption": {"log10_rate_constant_per_second": {"r²SCAN+rVV10": [12.6, "at once", "at once"], "rev-vdW-DF2": ["at once", "at once", "at once"], "optB88-vdW": [10.3, 11.7, 12.6], "HSE06-D3(BJ)": [12.1, "at once", "at once"], "ωB97M-V": [11.8, 12.9, "at once"]}}}, "other_reactions": [{"equation": "O–H* + Ru(tmm)(CO)₃ → O–Ru(CO)₃(tmm·H)*", "doubts": ["Some of these results are doubtful; see the notes after them."], "r²SCAN+rVV10": {"reaction_energy_eV": 1.49}, "notes_on_the_results": {"doubts": ["At 250 °C its product mostly falls back.", "Its saddle wasn't followed down to the reactants and the products."]}}]}}, "precursor_on_a_layer_with_one_molecule_missing": {"SiO₂": {"note": "These take the layer as given, though r²SCAN+rVV10 doesn't show it to stay at 350 °C.", "cell": "1.45 nm², with 137 atoms in the slab and its layer, 1×1 k-points and a cutoff of 540 eV", "not_searched": ["No attack on the inhibitor was searched, since none of the usual sorts suits it and this precursor."], "whole_molecule": {"held_by": "no bond or hydrogen bond, going by distances", "shortest_distances_Å": {"its H to the face's Si": 3.04}, "height_of_its_Ru_above_the_undisturbed_layer's_highest_heavy_atom_Å": 0.5, "bader_charge_of_the_bound_molecule_e": -0.01, "binding_energy_eV": {"r²SCAN+rVV10": -0.66, "rev-vdW-DF2": -0.52, "optB88-vdW": -0.85, "HSE06-D3(BJ)": -0.64, "ωB97M-V": -0.72, "spread": "0.33 eV (50%)"}, "vibrations": "estimated", "desorption": {"log10_prefactor_per_second_at_250_C": 17.6, "log10_rate_constant_per_second": {"r²SCAN+rVV10": [11.0, 12.3, "at once"], "rev-vdW-DF2": [12.6, "at once", "at once"], "optB88-vdW": [8.8, 10.5, 11.6], "HSE06-D3(BJ)": [12.4, "at once"], "ωB97M-V": [10.4, 11.8, 12.7]}}}, "fastest_reaction_by_r²SCAN+rVV10_at_250_C": {"equation": "O–H* + Ru(tmm)(CO)₃ → O–Ru(CO)₃(tmm·H)*", "doubts": ["Some of these results are doubtful; see the notes after them."], "sort": "addition of the face's O–H to its tmm ligand and its Ru", "lengths_at_its_top_Å": {"O–H, parting": 1.6, "H–C, forming": 1.22, "Ru–O, forming": 3.1}, "reaction_energy_eV": {"rev-vdW-DF2": 0.03, "optB88-vdW": -0.38, "HSE06-D3(BJ)": -0.05, "ωB97M-V": -0.35}, "vibrations": "estimated", "log10_prefactor_per_second_at_250_C": 12.5, "notes_on_the_results": {"doubts": ["By r²SCAN+rVV10 at 250 °C its product mostly falls back, so its rate rests on the assumed further step, and would be higher if that is quicker."]}}, "other_reactions": [{"equation": "Ru(tmm)(CO)₃ → Ru(tmm)(CO)₂* + CO", "r²SCAN+rVV10": {"reaction_energy_with_the_by_product_in_the_gas_eV": 1.1}}]}}, "comparison": {"about": "These are calculated steps on ideal slabs, and no forecast of whether or where a film grows, even where the methods agree. A rule that we built on such steps called 22 of 50 published cases of selective deposition rightly (44%), where always saying “no selectivity” gets 25. What follows comes from the same states as the rates above. The precursor's uptake is how often an empty site gains it for at least a second. Where the bound molecule stays that long, every collision is assumed to count, less any that a calculated saddle before that state turns back. Otherwise it's the collisions times the chance of its likeliest reaction that leaves its central atom there. It has a range where a product can fall back or carry that atom off, or where the whole molecule, if it ignored its neighbours, would fill most sites but leaves within a second, as the further step that uses that state up takes a second or no time. Where r²SCAN+rVV10 has a by-product leave within that second, its calculated exit is the further step, and gives no range. By our own criterion the inhibitor stays where a lone molecule takes the layer's form within 100 s at 100 Pa, and then can't return to the gas within a second. A form that loses an H to a metal, or an acidic one to a bare metallic nitride's N or a metal's adsorbed O (whose hop to the metal is assumed), stays instead unless it's over 0.2 eV uphill in free energy, with that H adsorbed or gone as H₂ at 0.1 Pa, and always where we lack the H's energy. The layer is then taken to be complete, unless heat removes one of its molecules, or takes one over the top of a scission on a metal (other than a β hydrogen's), within a second, which may only thin it, and the precursor then has no rate. Nor has it where a form that wouldn't last crosses such a top, or loses one of two fragments other than H, sooner than it returns to the gas. Otherwise, where no form stays the surface is taken to be clean, though a few molecules may still break there, and where only another form does, whose layer wasn't calculated, the precursor has no rate. A layer is full by our own cut-off on what a further molecule gains, and a missing molecule's site is as it was before the inhibitor came. Further bonds, cross-links and reactions of a molecule's leftover ligands are left out, and only a few sorts of loss were searched. A form that has given off a by-product is assumed not to return, though on a hydroxylated oxide it might, by taking a neighbouring OH's proton.", "the_inhibitor's_fate": {"H-covered Ru": {"r²SCAN+rVV10": ["doesn't stay", "doesn't stay", "doesn't stay"], "rev-vdW-DF2": ["doesn't stay", "doesn't stay", "doesn't stay"], "optB88-vdW": ["doesn't stay", "doesn't stay", "doesn't stay"]}, "SiO₂": {"r²SCAN+rVV10": ["stays", "stays", "is thinned by heat"], "rev-vdW-DF2": ["stays", "stays", "is thinned by heat"], "optB88-vdW": ["stays", "stays", "is thinned by heat"], "HSE06-D3(BJ)": ["stays", "stays", "is thinned by heat"], "ωB97M-V": ["stays", "stays", "is thinned by heat"]}}, "log10_of_the_precursor's_uptake_on_H-covered Ru_over_that_on_SiO₂": {"without the inhibitor": {"r²SCAN+rVV10": [-8.3, "-7.3 to -5.8", "-8.7 to -2.7"], "rev-vdW-DF2": [-9.5, "-9.9 to -5.4", "-10.2 to -2.4"], "optB88-vdW": [-11.4, "-11.5 to -7.0", "-11.6 to -3.7"], "spread": [3.1, 4.2, 2.9]}}, "at_250_C": {"the inhibitor": "By r²SCAN+rVV10, on H-covered Ru the inhibitor doesn't stay, and on SiO₂ it stays. On SiO₂ the inhibitor's own barrier is rough, as its top is no saddle. On SiO₂ heat removes a better-held molecule of the layer in very roughly 10^1 s (C₃H₉OSi* + H* → C₃H₁₀OSi, +2.2 eV), but that uses up the acidic H, and so only thins it. What that leaves can differ from the calculated gap. On SiO₂ one more molecule would still lower the free energy, by about 0.5 eV. On SiO₂ our full layer is denser than most measured trimethylsilyl layers on silica, so a real one may block far less.", "without the inhibitor": "By r²SCAN+rVV10, on H-covered Ru the precursor is taken up by reacting (Ru(tmm)(CO)₃ → Ru(tmm)(CO)₂* + CO*), at under 10^-10 s⁻¹, or at about 10^-10 s⁻¹ if that product, which can fall back, is used up at once. On H-covered Ru every H is taken to stay, but some may leave as H₂ at this temperature, and the uptake at the freed atoms, which is left out, could be far faster and so overturn any lead of the other face's. On SiO₂ the precursor is taken up by reacting (O–H* + Ru(tmm)(CO)₃ → O–Ru(CO)₃(tmm·H)*), at about 10^-4 s⁻¹. Its calculated uptake is at least tenfold faster on SiO₂ by all 3 methods."}}}